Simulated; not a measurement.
{"formula": "Cs4HgCl6", "space_group": "P4/mnc", "property": "relaxed structure and formation energy", "method": {"name": "r²SCAN+rVV10", "program": "dft"}, "notes": ["A learned potential took the relaxation's first steps, and DFT finished it. No distortion of lower symmetry was looked for, except any that an order of spins or orbitals brings, so the crystal may be unstable against one.", "The values with spin–orbit coupling rest on a further run, with no atom moved. All the others leave it out.", "The hull is built from a list of measured and predicted phases of these elements, in the same method. Most of those were relaxed by a learned potential and then loosely by DFT, which in a few left the potential's cell as it was.", "A label such as Cl1 counts that element's sites, in the structure's order.", "The formation energy is relative to bcc Cs, solid Hg and Cl₂ molecules.", "The gap of a halide in r²SCAN+rVV10 is typically 25 to 35% too narrow, by our tests."], "structure": {"cell": {"a": 9.175, "c": 9.065}, "sites": [["Cs", "8g", 0.1502, 0.6502, 0.25], ["Hg", "2a", 0, 0, 0], ["Cl", "4e", 0, 0, 0.2638], ["Cl", "8h", 0.124, 0.3112, 0]], "relaxed_in": "r²SCAN+rVV10", "before_relaxation": {"source": "a calculated one from the Alexandria database", "space_group": "P4/mnc", "cell": {"a": 9.491, "c": 9.448}, "sites": [["Cs", "8g", 0.1591, 0.6591, 0.25], ["Hg", "2a", 0, 0, 0], ["Cl", "4e", 0, 0, 0.2608], ["Cl", "8h", 0.1098, 0.2998, 0]]}}, "values": {"formation_energy_eV_per_atom": -1.948, "energy_above_hull_meV_per_atom": 14, "cohesive_energy_eV_per_atom": 3.01, "band_gap_eV": 3.28, "gap_is_direct": false, "least_direct_gap_eV": 3.33, "density_g_per_cm3": 4.11, "volume_Å3_per_atom": 34.68, "magnetic_order": "none", "formation_energy_with_spin_orbit_eV_per_atom": -1.946, "band_gap_with_spin_orbit_eV": 3.25, "least_direct_gap_with_spin_orbit_eV": 3.31, "dimensions_of_bonding": 3, "is_polar": false, "nearest_neighbours_Å": {"Hg–Cl": 2.39, "Cs–Cl": 3.4}, "neighbours": {"Cs": "8 Cl at 3.40 to 3.86 Å", "Hg": "6 Cl (2 at 2.39 and 4 at 3.07 Å, the nearest two 180° apart)", "Cl1": "1 Hg at 2.39 Å and 4 Cs at 3.50 Å", "Cl2": "1 Hg at 3.07 Å and 6 Cs (2 at 3.40, 2 at 3.41 and 2 at 3.86 Å)"}, "shortest_distances_of_other_pairs_Å": {"Cs–Cs": 3.9}, "lowest_mixture_of_other_formulas": [{"formula": "Cs2HgCl4", "space_group": "I4/mmm", "share_of_atoms": 0.636, "formation_energy_eV_per_atom": -1.745, "structure_is_by_analogy": true}, {"formula": "CsCl", "space_group": "Pm-3m", "share_of_atoms": 0.364, "formation_energy_eV_per_atom": -2.341, "structure_is_from": "the Materials Project"}], "energy_above_that_mixture_meV_per_atom": 14}, "notes_on_the_results": {"notes": ["Another structure of this formula, one built by analogy with a form of Rb₄CdCl₆, in space group R-3c, lies 10 meV per atom below the crystal. That structure has a formation energy of −1.958 eV per atom and 35.8 Å³ per atom, and is listed with 22 atoms in its primitive cell. On its own mesh of k-points, that structure's gap is 3.2 eV in r²SCAN+rVV10.", "The relaxed crystal is itself among the listed phases, one from Alexandria.", "No moments survive from a start with parallel spins.", "The band gap is indirect, from a point near k = (0.5, 0.5, 0.3) to Γ. The least direct gap lies at Γ. Here k is in the reciprocal axes of the conventional cell."], "on_the_method": {"known_error": "On compounds with a large volume per atom in our tests, it missed measured formation enthalpies by 0.06 eV per atom and volumes by 1.7% on average. Its competing phases and elements may have used any of our builds. Put on one zero, their energies agreed within 0.13 meV per atom in nine of ten, but about one magnetic run in fifty ended in another state."}}, "run_times": {"relaxation_and_ground_state": ["The learned potential PET-MAD, first guess at the structure, which DFT may not use (22 atoms): 13 s on 4 vCPUs (AMD EPYC).", "r²SCAN+rVV10 single point, 2 runs (22 atoms): 5 s (54 k-points) and 6 s (3×3×3 k-mesh, spin-polarised) on 16 vCPUs (AMD EPYC).", "r²SCAN+rVV10 single point (22 atoms, 3×3×3 k-mesh): 10 s on 4 vCPUs (AMD EPYC).", "r²SCAN+rVV10 relaxation (22 atoms, 3×3×3 k-mesh, 6 steps): 7 s on 16 vCPUs (AMD EPYC).", "r²SCAN+rVV10 single point with band energies, 2 runs (22 atoms, 3×3×3 k-mesh): 12 s (bands at 23 k-points) and 14 s (bands at 53 k-points) on 16 vCPUs.", "r²SCAN+rVV10+SOC single point with band energies (22 atoms, 3×3×3 k-mesh, bands at 12 k-points): 27 s on 16 vCPUs (Intel Xeon).", "Together these used 20 vCPU-minutes."]}}